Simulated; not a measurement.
{"step": "CH2CCH(CH2)O* + O* → CH2CH(O)CCH* + OH*", "face": "Ir(100)", "about": "Part of a network of reactions for the thermal atomic layer deposition of Ir on itself. The slab was cut from the crystal at rev-vdW-DF2's lattice (a = 3.859 Å), and is 7.7 Å thick, with its lowest 60% of atoms held. In rev-vdW-DF2 its surface energy is 22% above that of the lowest face that was tried, (111). In rev-vdW-DF2's tests of this slab with Cl, CO and an adatom, a finer k-mesh than the energies' moved an energy of adsorption by up to 0.009 eV (0.5%), a wider cell (where the site was the same) by 0.02 eV (0.9%), and more held layers by 0.06 eV (3.3%), where the percentages are of those energies' mean size. This face is as it was cut. A real clean Ir(100) takes on a denser, nearly hexagonal top layer, which many adsorbates undo, and which wasn't calculated.", "method": "Plane-wave PAW DFT in our DFT code. rev-vdW-DF2 made the structures and vibrations, from starts that learned potentials proposed, and r²SCAN+rVV10, optB88-vdW and RPBE are single points on those structures. optB88-vdW is close kin to rev-vdW-DF2, so their agreement shows little, and RPBE has no dispersion, so it binds large fragments too weakly. A star marks what is adsorbed. Each fragment is alone in its cell on a clean face, where a film that grows is crowded and rough. Energies are electronic, with no zero-point energy unless they say so. The slab is Ir80, with its lowest 48 atoms held, in a cell of 1.19 nm² by 25 Å, with a dipole correction. Its k-mesh is 2×2 shifted for structures and 3×3 shifted for energies, which are extrapolated from a Gaussian smearing of 0.2 eV. Each energy had a search for lower electronic states. rev-vdW-DF2's also tested for a magnet, and the other methods have spin only where it found one. Wavenumbers are with the slab held still, so by the reduced mass the stretch of a bond to one of its atoms is too low, by up to about half where that atom is much the lighter. Reactants and products are each at their lowest found, and apart, from runs that aren't among those timed here. Atoms count as bonded within 1.22 times the sum of their covalent radii plus 0.1 Å, and hollows of different stacking aren't told apart.", "search": "The learned potential PET-MAD began 18 scans and 40 guesses with the bonds half made, and refined the lowest, which it also tried at 24 other places. Another learned potential climbed from 32 copies of the lowest tops. DFT tried 2 of the lowest paths, and a lower one may exist. Moves between sites and conformers are taken to be faster than the step. One calculator jumped between all these structures, which is the likely cause of any warning on its trajectory's energy.", "known_errors": ["Against 15 barriers of small molecules on Ru, Rh, Ir and NiAl, derived from measurements (three are those of functionals that match molecular beams, one of them RPBE), the mean absolute error was 0.41 eV (46% of the mean size) in rev-vdW-DF2, 0.50 (55%) in r²SCAN+rVV10, 0.35 (39%) in optB88-vdW and 0.16 (18%) in RPBE. On average rev-vdW-DF2 put the 7 from the gas 0.56 eV (77%) too low, the 5 splittings on the surface 0.29 eV (31%) too low and the 3 recombinations 0.28 eV (22%) too high. In rev-vdW-DF2, 29 differences between them of over 0.2 eV (0.87 on average) were 58% off, and 86% had the right sign. So rev-vdW-DF2 missed our pass mark (0.2 eV and 25%, with differences under 50% off and 85% right in sign). RPBE met it. Trends between faces are barely tested. No measured case had a halogen, a precursor or a large ligand, or was on Mo or a silicide.", "A random 162 steps were searched again on PET-MAD alone, about three times as hard and from another seed. In rev-vdW-DF2 its top was over 0.1 eV lower (about 14% of a typical barrier) in 24, and that much higher in 11. Only 10 of the lower ones were converged saddles that lead to the products, and those were at most 0.5 eV lower.", "As a test of the program alone, VASP made r²SCAN+rVV10 single points on the same structures for 1099 steps of smaller fragments without spin. Its barriers differed from our DFT code's by a mean 0.004 eV (0.6% of their mean size), and by at most 0.03."], "outcome": "The top is a saddle that was converged on DFT's forces, with a negative curvature along its mode. DFT relaxations from its two sides gave the structures before and after it. Those could stop at 0.05 eV/Å, so either may be a shelf and no true minimum.", "top_above_the_reactants_eV": {"rev-vdW-DF2": 0.82, "r²SCAN+rVV10": 0.85, "optB88-vdW": 0.87, "RPBE": 0.89, "range": "0.07 eV, 8% of their mean size (0.05 eV without RPBE)"}, "reaction_energy_eV": {"rev-vdW-DF2": -0.36, "r²SCAN+rVV10": -0.54, "optB88-vdW": -0.29, "RPBE": -0.25, "range": "0.29 eV, 81% of their mean size (0.25 eV without RPBE)", "signs": "agree"}, "rates": {"about": "By transition-state theory, at kT/h over the highest in free energy of the top and the two sides, with no tunnelling, diffusion or count of equivalent paths. Where two fragments meet, a constant is per site, and is to be multiplied by both coverages. The adsorbate's atoms vibrate harmonically on a rigid slab, with imaginary modes and those under 50 cm⁻¹ raised to that, which understates the entropy of what is loosely bound.", "°C": [200, 300, 400], "forward": {"rev-vdW-DF2_zero_point_change_to_the_top_eV": -0.14, "rev-vdW-DF2_prefactor_over_the_top_at_300_°C_per_s": "4.2e+12", "log10_rate_constant_per_s": {"rev-vdW-DF2": [5.3, 6.6, 7.5], "r²SCAN+rVV10": [5.0, 6.4, 7.3], "optB88-vdW": [4.8, 6.2, 7.2], "RPBE": [4.6, 6.0, 7.0], "range": [0.7, 0.6, 0.5], "range_without_RPBE": [0.5, 0.4, 0.3]}}, "backward": {"rev-vdW-DF2_zero_point_change_to_the_top_eV": -0.14, "rev-vdW-DF2_prefactor_over_the_top_at_300_°C_per_s": "6.0e+12", "log10_rate_constant_per_s": {"rev-vdW-DF2": [1.7, 3.6, 5.0], "r²SCAN+rVV10": [-0.5, 1.8, 3.5], "optB88-vdW": [1.9, 3.8, 5.2], "RPBE": [2.1, 4.0, 5.3], "range": [2.6, 2.2, 1.8], "range_without_RPBE": [2.4, 2.0, 1.7]}}}, "in_rev-vdW-DF2": {"apart": {"CH2CCH(CH2)O*": "C to 1 Ir (×2); C to 2 Ir; O to 1 Ir", "O*": "O to 2 Ir", "CH2CH(O)CCH*": "C to 2 Ir (×2); C to 1 Ir; O to 2 Ir", "OH*": "O to 2 Ir"}, "along_the_path": {"before": {"eV_against_the_top_on_the_structures_mesh": -0.66, "parting_C1–H3_Å": 1.09, "forming_H3–O11_Å": 1.93, "bonded": "C to 1 Ir (×2); C to 2 Ir; O to 1 Ir; O to 2 Ir"}, "top": {"eV_against_the_top_on_the_structures_mesh": 0.0, "parting_C1–H3_Å": 1.43, "forming_H3–O11_Å": 1.15, "bonded": "C to 1 Ir (×2); C to 2 Ir; O to 1 Ir; O to 2 Ir"}, "after": {"eV_against_the_top_on_the_structures_mesh": -0.16, "parting_C1–H3_Å": 1.99, "forming_H3–O11_Å": 0.99, "bonded": "C to 1 Ir (×2); C to 2 Ir; O to 1 Ir; O to 2 Ir"}}, "at_the_top": {"bonds_to_the_slab_Å": {"C1–Ir(s)": [2.06], "C4–Ir(s)": [2.05, 2.34], "C7–Ir(s)": [2.11], "O10–Ir(s)": [1.95], "O11–Ir(s)": [2.03, 2.05]}, "own_bonds_Å": {"C1–C4": 1.38, "C4–C5": 1.53, "C5–C7": 1.54, "C5–O10": 1.4, "H3–O11": 1.15}, "bader_charge_e": -1.24, "bader_charges_e": {"C1": -0.29, "C4": -0.21, "C5": 0.54, "C7": -0.13, "O10": -0.91, "O11": -0.86}, "work_function_eV": {"clean": 5.81, "with_it": 5.3}, "d_band_centre_of_the_bonded_atoms_when_clean_eV": -2.02, "largest_move_of_a_slab_atom_Å": 0.13, "wavenumbers_cm-1": "1067i 160 171 232 290 349 412 427 456 464 493 515 558 573 670 721 820 850 901 959 1005 1046 1081 1177 1189 1215 1262 1366 1376 2850 2945 3007 3012", "structure_Å": "C1 0.00 0.00 2.04; H2 -0.67 -0.06 2.91; H3 0.53 1.32 1.93; C4 1.00 -0.89 1.70; C5 1.06 -2.25 2.41; H6 1.20 -2.07 3.50; C7 -0.27 -2.99 2.15; H8 -0.20 -4.01 2.56; H9 -1.11 -2.46 2.61; O10 2.13 -3.06 1.99; O11 0.78 2.36 1.51; Ir(s) -0.63 -0.35 0.11; Ir(s) 2.18 -0.43 0.09; Ir(s) -0.60 -3.15 0.07; Ir(s) 2.21 -3.18 0.05; Ir(s) -0.65 2.40 0.04; Ir(s) 2.22 2.33 0.09"}}, "run_times": ["a search for a fragment's poses with the learned potential PET-MAD (90 atoms): 700 s on 16 vCPUs (AMD EPYC).", "a search for a step's saddles with the learned potential PET-MAD (91 atoms): 2,570 s on 16 vCPUs (Intel Xeon).", "rev-vdW-DF2 search for a saddle and its ends in our DFT code, with the learned potential PET-MAD choosing the steps (91 atoms): 855 s on 16 vCPUs (AMD EPYC).", "rev-vdW-DF2 relaxation of a slab in our DFT code (80 atoms): 58 s on 16 vCPUs (Intel Xeon).", "rev-vdW-DF2 single point on a slab in our DFT code, with a search for lower electronic states, 3 runs (80 to 91 atoms): 29 to 829 s each on 16 vCPUs (AMD EPYC, Intel Xeon).", "r²SCAN+rVV10 single point on a slab in our DFT code, with a search for lower electronic states, 2 runs (80 to 91 atoms): 193 to 257 s each on 16 vCPUs (AMD EPYC).", "optB88-vdW single point on a slab in our DFT code, with a search for lower electronic states, 2 runs (80 to 91 atoms): 49 to 86 s each on 16 vCPUs (AMD EPYC).", "RPBE single point on a slab in our DFT code, with a search for lower electronic states, 2 runs (80 to 91 atoms): 56 to 61 s each on 16 vCPUs (AMD EPYC).", "searches for saddles and their ends with a learned potential, and not DFT (91 atoms): 5 s on one shared H100.", "rev-vdW-DF2 force constants of an adsorbate by finite differences in our DFT code, 2 runs (91 atoms): 1,306 to 2,019 s each on 16 vCPUs (Intel Xeon)."]}